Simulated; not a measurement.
{"formula": "ErNi2Al3", "space_group": "P6/mmm", "property": "plasma frequency and Fermi velocity", "method": {"name": "r²SCAN", "program": "Our DFT code and BoltzTraP2 26.3.1", "known_error": "In our tests on 28 metals, its plasma frequencies missed the measured ones by 13% in the median and were mostly too high, most of all in the magnets Fe and FeSn, at 1.7 and 2.6 times the measured."}, "notes": ["BoltzTraP2 interpolated the bands from 2805 irreducible k-points. The sums over the Fermi surface are at 300 K, without spin–orbit coupling. The plasma frequency is Drude's, unscreened. All electrons are taken to have one mean free path λ, which isn't calculated. Correlations that make electrons heavier are left out.", "The remaining notes are on the crystal's structure and ground state.", "Er is calculated as trivalent, with its 4f electrons held in the core, so their moment and levels are left out. Its PAW file is pslibrary's, regenerated with an added f projector that was set by agreement with VASP."], "values": {"plasma_frequency_eV": 4.07, "rms_fermi_velocity_1e5_m_per_s": 5.22, "resistivity_times_mean_free_path_1e-16_ohm_m2": 17.3, "lowest_plasma_frequency_eV": 3.64, "highest_plasma_frequency_eV": 4.83, "resistivity_times_mean_free_path_along_best_axis_1e-16_ohm_m2": 13.8, "resistivity_times_mean_free_path_along_worst_axis_1e-16_ohm_m2": 19.8}, "structure": {"cell": {"a": 8.911, "c": 4.04}, "sites": [["Er", "1a", 0, 0, 0], ["Er", "2d", "1/3", "2/3", 0.5], ["Ni", "6l", 0.1807, 0.3614, 0], ["Al", "3f", 0.5, 0, 0], ["Al", "6k", 0.2979, 0, 0.5]], "relaxed_in": "r²SCAN", "starting_structure": "a calculated one from the Materials Project"}, "ground_state": {"method": "r²SCAN", "program": "our DFT code", "energy_above_hull_meV_per_atom": 0, "magnetic_order_without_4f_moments": "none"}, "notes_on_the_results": {"notes": ["The plasma frequency is 3.64 eV in the ab plane and 4.83 along c, with a root mean square of 4.07. On their own k-mesh, these sums have 0.36 states per eV and atom at the Fermi level.", "The resistivity times λ is 19.8 × 10⁻¹⁶ Ω m² in the ab plane and 13.8 along c, with a harmonic mean of 17.3."]}, "run_times": {"this_property": ["Our DFT code, r²SCAN single point with band energies, 15 runs (18 atoms, 250 k-points): from 13 s (bands at 42 k-points) to 46 s (bands at 701 k-points) on 16 vCPUs (AMD EPYC), summing to 6.7 min.", "BoltzTraP2, band interpolation and Boltzmann transport, 6 runs (18 atoms, 10 bands): from 4 s (42 irreducible k-points) to 81 s (2,805 irreducible k-points) on 4 vCPUs (AMD EPYC), summing to 2.1 min.", "Together these used 1.9 vCPU-hours."]}}